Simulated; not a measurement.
{"formula": "WCrP", "space_group": "Pnma", "property": "magnetic ground state among collinear orders", "method": {"name": "r²SCAN", "program": "dft", "known_error": "On metals of V to Ni other than oxides and halides in our tests, it told rightly whether a magnet has a net moment or is an antiferromagnet in 82 of 96, made strong magnets' net moments 14% too large on average, and gave moments to 13 of 22 that have no magnetic order. Its competing phases and elements may have used any of our builds. Put on one zero, their energies agreed within 0.13 meV per atom in nine of ten, but about one magnetic run in fifty ended in another state."}, "notes": ["The moments are spins alone, and a site's is that within a sphere whose radius is about 0.4 of its atom's shortest bond.", "The values with spin–orbit coupling rest on a further run, with no atom moved and the spins started along c. All the others leave it out.", "r²SCAN puts the magnetic metals Cr, Fe and Co too low in energy beside many of their compounds, so one that has been made can seem unstable, most of all where that element is among its competing phases.", "Plain r²SCAN's moments in the antiferromagnetic metals that we tested were about right where the measured ones are large, but 1 to 2 μB too high where those are about 2 μB or less. Plain r²SCAN also gives moments, small or large, to many metals that have no magnetic order."], "caution": "Some of these results are doubtful; see the notes after them.", "values": {"magnetic_order": "antiferromagnetic", "kind_of_order_is_decided_in_this_method": true, "net_moment_μB_per_formula_unit": 0.0, "site_moments_μB": {"W": [0.15, -0.15, 0.0], "Cr": [1.59, -1.59, 1.43, -1.43]}, "with_spin_orbit": {"sizes_of_spin_moments_μB": {"Cr": {"from": 1.44, "to": 1.58}}}, "without_it_on_the_same_k_points": {"sizes_of_spin_moments_μB": {"Cr": {"from": 1.44, "to": 1.59}}}, "list_of_orders": [{"order": "the ground state's order (spins opposed in none of the Cr–Cr pairs at 2.62 Å, half at 4.15 Å, none at 6.79 Å and all at 6.83 Å)", "energy_meV_per_magnetic_atom": -6.3}, {"order": "spins opposed in none of the Cr–Cr pairs at 2.62 Å, half at 4.15 Å, all at 6.79 Å and all at 6.83 Å", "energy_meV_per_magnetic_atom": -2.0}, {"order": "parallel spins", "energy_meV_per_magnetic_atom": 0}, {"order": "spins opposed in none of the Cr–Cr pairs at 2.62 Å, all at 4.15 Å, none at 6.79 Å and none at 6.83 Å", "energy_meV_per_magnetic_atom": 11.6}, {"order": "spins opposed in all of the Cr–Cr pairs at 2.62 Å, all at 4.15 Å, all at 6.79 Å and all at 6.83 Å", "energy_meV_per_magnetic_atom": 22}]}, "structure": {"cell": {"a": 6.241, "b": 3.409, "c": 7.207}, "sites": [["W", "4c", 0.0284, 0.25, 0.1609], ["Cr", "4c", 0.1437, 0.25, 0.5594], ["P", "4c", 0.2711, 0.25, 0.8636]], "relaxed_in": "r²SCAN", "starting_structure": "a calculated one from the Alexandria database"}, "ground_state": {"method": "r²SCAN", "program": "dft", "energy_above_hull_meV_per_atom": 136}, "notes_on_the_results": {"notes": ["By their coarse meshes of k-points, the list's energies can be several meV off.", "Spins are parallel out to 3.41 Å, and opposed in half of the Cr–Cr pairs at 4.16 Å and in half at 4.20 Å.", "This is the lowest state found from 25 collinear starts. The list's distances and energies, per Cr, are from rougher runs with fewer k-points, on the structure relaxed from parallel spins. With the two compared states relaxed and with the full k-points, this state lies 9.4 meV per Cr below parallel spins. The list leaves out further states, from +21 up.", "In its magnetic order, a distortion shifts atoms by up to 0.03 Å, which is averaged out in the structure that is given."]}}